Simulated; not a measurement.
{"material": "amorphous In₆₅Ga₂₀Al₁₅ oxide", "family": "amorphous oxide semiconductors", "design": {"base": "In", "second": "Al", "second_percent": 15, "third": "Ga", "third_percent": 20, "fourth": null, "fourth_percent": 0}, "nominal_atomic_percent": {"Al": 6.0, "Ga": 8.0, "In": 26.0, "O": 60.0}, "method": "The learned potential PET-MAD-S 1.6 cooled 6 melts of about 100 atoms (starting temperature 3000 to 3900 K) at 67 to 85 K/ps, with its pressure corrected to DFT's, to 45% of their starting temperature, and then to 300 K in a few ps. r²SCAN+rVV10 then relaxed each glass's atoms and volume at 0 K. Springs kept the hot anions from pairing. So fast a quench leaves more disorder than a real glass has, and the composition may really crystallise or unmix. VASP then calculated the cells in r²SCAN+rVV10 at one k-point, without spin. A cell counts as relaxed if no force is over 0.15 eV/Å. A learned potential proposes how the ions follow a strain or a field, and directions in which it slides are pinned. That can leave one cell's modulus a fifth too high. The moduli are Voigt's averages, an upper bound. Neighbours are counted within 1.32 times the cation's usual distance to its three nearest anions, and their means are over the cations. The mean bond length averages each kind of bond's median. The formation energy is from the elements' crystals and molecules, whose runs had their own cutoff and k-meshes, with no correction. The electrons' responses are plain r²SCAN's. ε∞ is from our DFT code, by perturbation theory on a 3×3×3 mesh, with the cells as VASP had relaxed them. The ions' part of κ is VASP's, with Born charges from a finite field at one k-point. The spectrum is VASP's, of independent electrons on a 3×3×3 mesh, with the empty bands raised by HSE06's shift. Tauc's line is fitted where α is 30,000 to 200,000 per cm, and no gap is given where it ends well below the cells' lowest transitions. The index is at 633 nm, from our DFT code's ε∞, with that spectrum's dispersion.", "check_against_measurements": {"summary": "Against measurements on dense films and bulk glasses of oxides and oxynitrides, this method's mean error, and its root-mean-square error in a change, were: density 1% low and 5% (45 cases); Young's modulus 18% low and 21% (29 cases); index 1% high and 3% (34 cases); dielectric constant κ 3% low and 37% (76 cases); Tauc gap 13% low and 23% (31 cases, and 1 with no value). Over amorphous materials of all sorts, they were 1% high and 2% for 50 bond lengths, and 1% high and 13% for 53 coordination numbers. No formation energy or thermal conductivity was compared. Those cases had ε∞ from VASP's finite field at one k-point, so the index and κ with our DFT code's ε∞ haven't been compared with measurements.", "properties": {"density": {"bar": "met", "least_change_taken_as_resolved": "12%"}, "Young's modulus": {"bar": "missed, with an error in a change of 21% (23% among films), against a bar of 11% and 64% for predicting no change", "least_change_taken_as_resolved": "26%"}, "refractive index": {"bar": "missed, with an error in a change of 4.1% among films, against a bar of 3.5% and 19% for predicting no change", "least_change_taken_as_resolved": "7%"}, "dielectric constant κ": {"bar": "missed, with an error in a change of 37% (45% among films), against a bar of 15% and 90% for predicting no change", "least_change_taken_as_resolved": "57%"}, "mean bond length": {"bar": "missed, with an error in a change of 2.7% among films, against a bar of 2% and 22% for predicting no change", "least_change_taken_as_resolved": "4%"}, "mean coordination number": {"bar": "missed, with an error in a change of 13% (15% among films), against a bar of 10% and 69% for predicting no change", "least_change_taken_as_resolved": "17%"}}}, "density_g_per_cm3": {"mean": 6.076, "standard_error": 0.057, "cells": 5}, "youngs_modulus_gpa": {"mean": 110.929, "standard_error": 5.781, "cells": 5}, "refractive_index": {"mean": 2.059, "standard_error": 0.003, "cells": 3}, "static_dielectric_constant": {"mean": 14.998, "standard_error": 1.245, "cells": 3}, "mean_coordination": {"mean": 5.23, "standard_error": 0.054, "cells": 5}, "mean_bond_length_angstrom": {"mean": 2.063, "standard_error": 0.004, "cells": 5}, "formation_energy_ev_per_atom": {"mean": -2.031, "standard_error": 0.013, "cells": 5}, "reuss_lower_bound_on_youngs_modulus_gpa": 102.347, "neighbours": {"Al": {"O": {"number": 4.533, "median_distance_angstrom": 1.798}}, "Ga": {"O": {"number": 4.5, "median_distance_angstrom": 1.884}}, "In": {"O": {"number": 5.615, "median_distance_angstrom": 2.157}}, "O": {"Al": {"number": 0.453, "median_distance_angstrom": 1.798}, "Ga": {"number": 0.6, "median_distance_angstrom": 1.884}, "In": {"number": 2.433, "median_distance_angstrom": 2.157}}}, "notes_on_the_results": {"remarks": ["Cell 2 gave no relaxation. The relaxation stalled.", "HSE06's highest filled and lowest empty levels at Γ, which may be a defect's, lie 2.73, 2.69, 2.54 eV apart in the cells. It puts the six levels on each side of the gap 1.11 eV further apart, on average, than r²SCAN does.", "No Tauc gap is given, since the fitted line ends below the cells' lowest transitions.", "The cells' own indices are 2.054, 2.065, 2.057, and those cells' mean density is 6.100 g/cm³."]}, "run_times": ["r²SCAN response to a field in our DFT code, 3 runs (100 atoms): 26 to 27 s each on one H100."]}